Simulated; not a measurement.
{"formula": "Li3Mg2NpS6", "space_group": "C2/m", "property": "relaxed structure and formation energy", "method": {"name": "r²SCAN", "program": "dft", "known_error": "On compounds of Pa to Cm in our tests, with or without rVV10, it missed over 50 measured formation enthalpies by 0.07 to 0.08 eV per atom and 147 volumes by 2.2% on average."}, "notes": ["A learned potential took the relaxation's first steps, and DFT finished it. No distortion of lower symmetry was looked for, except any that an order of spins or orbitals brings, so the crystal may be unstable against one.", "The values with spin–orbit coupling rest on a further run, with no atom moved and the spins started along c. All the others leave it out. With Pa to Cm we haven't tested the coupling's effect on the formation energy against measurement, and it can differ much between functionals and between programs.", "The hull is built from a list of measured and predicted phases of these elements, in the same method. Most of those were relaxed by a learned potential and then loosely by DFT, which in a few left the potential's cell as it was.", "In our tests the cohesive energies of Th to Cm missed by up to 1 eV per atom.", "A label such as Li1 counts that element's sites, in the structure's order.", "The formation energy is relative to bcc Li, hcp Mg, α-Np and orthorhombic S₈.", "Our list of phases has no other structure of this formula, so none was compared.", "A partly filled 5f shell has several states in r²SCAN, and a calculation can end in one that is up to 0.1 eV per atom above the lowest, with another gap and another ranking of the magnetic orders.", "The moments on neptunium are the spins alone, without the orbital moment, which opposes the spin and is usually as large or larger. The real moments on neptunium, and their order, may be quite different, or they may vanish.", "Neptunium has no stable isotope, so this crystal is radioactive.", "r²SCAN can choose the wrong magnetic order, or give one to a crystal that really has none."], "structure": {"cell": {"a": 6.436, "b": 11.15, "c": 6.501, "beta": 109.23}, "sites": [["Li", "2a", 0, 0, 0], ["Li", "4g", 0, 0.3352, 0], ["Mg", "4h", 0, 0.167, 0.5], ["Np", "2d", 0, 0.5, 0.5], ["S", "4i", 0.248, 0, 0.7419], ["S", "8j", 0.2471, 0.3337, 0.7439]], "relaxed_in": "r²SCAN", "before_relaxation": {"source": "a calculated one from the Alexandria database", "space_group": "C2/m", "cell": {"a": 6.454, "b": 11.178, "c": 6.496, "beta": 109.31}, "sites": [["Li", "2a", 0, 0, 0], ["Li", "4g", 0, 0.3354, 0], ["Mg", "4h", 0, 0.1672, 0.5], ["Np", "2d", 0, 0.5, 0.5], ["S", "4i", 0.2484, 0, 0.7418], ["S", "8j", 0.247, 0.334, 0.7445]]}}, "values": {"formation_energy_eV_per_atom": -1.585, "energy_above_hull_meV_per_atom": 22, "cohesive_energy_eV_per_atom": 4.11, "band_gap_eV": 0.89, "gap_is_direct": true, "least_direct_gap_eV": 0.89, "density_g_per_cm3": 3.76, "volume_Å3_per_atom": 18.35, "magnetic_order": "antiferromagnetic", "kind_of_order_is_decided_in_this_method": true, "net_moment_μB_per_formula_unit": 0.0, "formation_energy_with_spin_orbit_eV_per_atom": -1.593, "band_gap_with_spin_orbit_eV": 0.87, "dimensions_of_bonding": 3, "is_polar": false, "nearest_neighbours_Å": {"Np–S": 2.6, "Mg–S": 2.61, "Li–S": 2.65}, "neighbours": {"Li1": "6 S (4 at 2.66 and 2 at 2.67 Å) [LiS₆ octahedron]", "Li2": "6 S (4 at 2.65 and 2 at 2.68 Å) [LiS₆ octahedron]", "Mg": "6 S (2 at 2.61 and 4 at 2.62 Å) [MgS₆ octahedron]", "Np": "6 S (2 at 2.60 and 4 at 2.61 Å) [NpS₆ octahedron]", "S1": "1 Np at 2.60 Å, 2 Mg at 2.61 Å and 3 Li (2 at 2.65 and 1 at 2.67 Å)", "S2": "1 Np at 2.61 Å, 2 Mg at 2.62 Å and 3 Li (1 at 2.65, 1 at 2.66 and 1 at 2.68 Å)"}, "shortest_distances_of_other_pairs_Å": {"Li–Li": 3.68, "Mg–Mg": 3.71, "Mg–Np": 3.71, "Li–Np": 3.73, "Li–Mg": 3.75}, "lowest_mixture_of_other_formulas": [{"formula": "MgS", "space_group": "Fm-3m", "share_of_atoms": 0.333, "formation_energy_eV_per_atom": -1.677, "structure_is_from": "the Materials Project"}, {"formula": "Li2S", "space_group": "Fm-3m", "share_of_atoms": 0.25, "formation_energy_eV_per_atom": -1.511, "structure_is_from": "the Materials Project"}, {"formula": "Li2NpS3", "space_group": "Cmmm", "share_of_atoms": 0.25, "formation_energy_eV_per_atom": -1.715, "structure_is_from": "our own calculations"}, {"formula": "NpS3", "space_group": "P2_1/m", "share_of_atoms": 0.167, "formation_energy_eV_per_atom": -1.451, "structure_is_by_analogy": true}], "energy_above_that_mixture_meV_per_atom": 22}, "notes_on_the_results": {"notes": ["Through its 6 S, each Li shares edges with 6 Li, 4 Mg and 2 Np, and corners with 4 Mg and 2 Np. Through its 6 S, Mg shares edges with 6 Li, 3 Mg and 3 Np, and corners with 6 Li. Through its 6 S, Np shares edges with 6 Li and 6 Mg, and corners with 6 Li.", "Its gap is called direct or indirect in the zone of the magnetic cell, which is twice as large as the crystal's primitive cell and folds its bands. r²SCAN puts the filled 5f levels of neptunium too high and the empty ones too low, so the real gap may be much wider than r²SCAN's."]}, "run_times": {"relaxation_and_ground_state": ["The learned potential PET-OMat, first guess at the structure, which DFT may not use (12 atoms): 11 s on 4 vCPUs (AMD EPYC).", "r²SCAN single point, 6 runs (12 atoms): from 24 s (100 k-points, light settings) to 73 s (96 k-points, spin-polarised, light settings) on 4 vCPUs (Intel Xeon), summing to 5.2 min.", "r²SCAN single point, 9 runs (spin-polarised): from 18 s (24 atoms, 50 k-points, light settings) to 50 s (24 atoms, 48 k-points, light settings) on 16 vCPUs, summing to 4.8 min.", "r²SCAN relaxation (12 atoms, 100 k-points, spin-polarised, 6 steps): 48 s on 16 vCPUs (AMD EPYC).", "r²SCAN single point with band energies, 3 runs (24 atoms, spin-polarised): from 15 s (30 k-points, bands at 9 k-points) to 53 s (96 k-points, bands at 123 k-points) on 16 vCPUs (AMD EPYC), summing to 88 s.", "r²SCAN+SOC single point with band energies (24 atoms, 30 k-points, bands at 9 k-points): 2.4 min on 16 vCPUs (AMD EPYC).", "Together these used 2.9 vCPU-hours."]}}